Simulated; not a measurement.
{"material": "amorphous SiO₂/largely crystalline HfO₂ with an oxide layer of 50% Rb and 50% Tb", "family": "dipole layers between amorphous silica and largely crystalline hafnia", "design": {"dopant": "Rb", "codopant": "Tb", "share": 50}, "added_cations_1e14_per_cm2": {"Rb": 3.63, "Tb": 3.63}, "method": "Learned potentials made this structure. NEP89 quenched the two films, and PET-MAD relaxed them, and then, with every mass set to 25 u, melted the middle of the stack at 5000 K, held it at 3200 K for 4.5 ps, cooled it to 1400 K in 9 ps and then to 100 K, and relaxed it. r²SCAN in our DFT code at 500 eV (PAW, Γ point, dipole correction) then relaxed it for up to 12 steps, towards 0.12 eV/Å. Atoms tagged 0 stayed where the potentials put them, and those tagged 2 moved as one body. The undoped stacks' and crystalline oxides' values were calculated beforehand in our DFT code, with the same PAW files. A threshold shift is the vacuum step of a blank, which is the same stack with a layer of HfO₂, less this stack's. The learned potential is poor for open 4f shells, so it melted Y in place of Tb, and only the DFT relaxation tells the two apart. There Tb is trivalent, with its 4f electrons held in the core, so their levels are left out of the gap.", "check_against_measurements": "This method missed its check: for six elements, differences between mean shifts were 0.32 V off, where 0.25 was allowed and predicting no change gives 0.44. That supports a large change's direction, and not its size. The other quantities are unchecked. No measured shift was compared for Rb. No measured shift was compared for Tb.", "limits": "There is no silicon channel, gate metal or fixed charge, and the layer was put at the interface by hand. The potentials have no explicit long-range electrostatics. PET-MAD's energies favour large dipoles more than r²SCAN's do, so it probably exaggerates differences between layers. The slab's free faces can set its gap. The melt's height is fixed by an assumed volume for each oxide, which the added thickness mostly repeats.", "note": "This is one small glass. Its step scatters from glass to glass by 0.6 to 1.2 V, depending on the layer, so only the mean of many is a prediction. A state's shares are as our DFT code divides it among the atoms, and another division would give other shares.", "caution": "Some of these results are doubtful; see the notes after them.", "zero_of_the_shifts": "The blank only adds HfO₂ to HfO₂, which should shift nothing, yet its vacuum step lies 0.26 ± 0.05 V from that of the stack with no layer, for an unknown cause. So the zero of these shifts is unsure by about that much, and those from the blank were mostly more negative than the measured ones.", "threshold_shift_of_all_cells_V": {"mean": -1.155, "standard_error": 0.095, "cells": 125, "mean_from_the_stack_with_no_layer": -0.887}, "r2SCAN": {"vacuum_step_hafnia_less_silica_eV": 0.489, "slab_gap_eV": 3.693, "highest_filled_state_shares": {"O": 0.93, "Si": 0.0, "Hf": 0.03, "Tb": 0.02, "Rb": 0.01}, "lowest_empty_state_shares": {"O": 0.7, "Si": 0.27, "Hf": 0.0, "Tb": 0.01, "Rb": 0.01}, "threshold_shift_V": -1.871, "largest_force_left_eV_per_angstrom": 0.103, "dopants": {"Rb": {"effective_coordination_number": 5.25, "oxygen_bond_angstrom": 2.918, "share_of_its_oxygens_on_Si": 0.42, "share_of_its_oxygens_on_Hf": 0.58}, "Tb": {"effective_coordination_number": 5.61, "oxygen_bond_angstrom": 2.287, "share_of_its_oxygens_on_Si": 0.52, "share_of_its_oxygens_on_Hf": 0.48}}, "Si_O_Si_bridges": 44, "oxygens_on_one_Si": 8, "O_O_bonds": 0}, "structure_from_the_learned_potentials": {"cell_angstrom": [10.5, 10.5, 30.0], "elements": "O O O O O O O O Si O Si O O O Si O Si O O Si O Si O O Si Si Si O O O Si O O O Si O Si O O O Si O O O O O O O O Si Si Si Si O Si O O O O Si O O Si O Si O Si O O O Si Si Hf O O Hf Hf O O O O Hf O O O O O Hf O Hf O O O O Hf O O Hf O Hf O Hf O O O O O O Hf O O O O Hf Hf Hf O Hf O O Hf O O O Hf O Hf O O O Hf Hf O O Hf O Hf O O O Hf O Hf O Tb O Rb Tb Rb Rb O O Tb O O O O O Rb Tb", "tags": "0010101011011011001010000001111001010101011010001010001011110011101010112121222212122121111211212112121222112222121121221121221221221121111212111111111111111111", "positions_angstrom": [[5.346, 7.885, 5.819], [6.791, 5.822, 6.219], [9.132, 1.078, 10.412], [0.037, 2.566, 7.035], [2.935, 6.195, 11.399], [3.437, 4.273, 8.454], [8.945, 5.045, 12.797], [1.665, 0.792, 6.066], [2.642, 7.623, 10.728], [8.023, 9.234, 10.219], [1.586, 2.216, 6.829], [7.364, 4.743, 10.389], [1.352, 0.807, 11.306], [2.336, 8.826, 7.565], [7.786, 0.368, 9.84], [2.178, 3.638, 10.542], [7.77, 0.373, 6.667], [4.191, 5.452, 6.195], [6.288, 5.027, 12.743], [1.474, 7.513, 8.041], [5.592, 2.533, 12.157], [8.383, 5.905, 6.489], [7.542, 0.557, 8.263], [5.347, 9.317, 8.015], [9.937, 8.491, 6.279], [5.214, 8.133, 9.13], [2.143, 9.734, 6.204], [1.106, 4.683, 12.645], [2.321, 8.798, 11.808], [3.701, 8.23, 9.708], [8.585, 10.007, 13.609], [5.153, 6.782, 8.214], [8.458, 3.424, 8.354], [3.69, 4.161, 12.719], [2.932, 2.97, 9.269], [7.242, 9.264, 12.782], [5.375, 6.476, 6.617], [0.137, 9.449, 9.994], [8.534, 5.994, 8.114], [3.992, 0.444, 11.731], [9.028, 3.075, 6.856], [5.311, 3.366, 14.684], [9.824, 5.267, 10.025], [8.937, 9.77, 6.368], [0.122, 7.139, 12.161], [9.098, 7.178, 5.742], [3.725, 9.862, 5.763], [1.899, 6.135, 7.262], [6.373, 0.716, 10.541], [8.52, 4.809, 9.224], [7.192, 8.458, 11.416], [2.922, 4.879, 7.023], [5.168, 9.394, 6.386], [10.449, 7.977, 7.733], [10.38, 0.138, 10.997], [0.84, 8.941, 5.5], [5.882, 8.097, 10.581], [8.055, 0.83, 14.218], [9.83, 10.088, 12.457], [2.478, 4.658, 11.791], [6.382, 10.398, 5.953], [2.355, 1.893, 8.215], [2.487, 10.463, 12.155], [4.27, 2.224, 9.831], [5.234, 3.785, 13.183], [8.192, 1.866, 6.159], [5.041, 1.518, 11.049], [2.261, 3.598, 6.231], [1.464, 7.217, 9.625], [8.988, 4.465, 6.004], [10.431, 5.753, 13.004], [7.614, 5.357, 11.896], [3.914, 2.407, 24.075], [9.125, 7.851, 20.31], [2.625, 4.16, 24.445], [5.377, 7.545, 19.253], [1.248, 4.159, 22.975], [0.126, 9.409, 22.679], [7.906, 5.902, 22.485], [7.901, 9.404, 22.484], [2.294, 8.177, 15.636], [3.911, 9.407, 24.076], [9.549, 5.858, 18.866], [5.379, 5.908, 22.677], [5.065, 7.657, 24.496], [4.278, 5.843, 18.799], [2.652, 9.407, 22.493], [5.477, 4.171, 19.247], [0.196, 6.268, 14.519], [0.244, 4.135, 18.963], [1.058, 0.445, 17.028], [7.87, 7.656, 24.437], [6.606, 9.201, 18.744], [1.618, 5.997, 18.786], [1.248, 7.66, 22.977], [1.506, 7.603, 20.864], [2.62, 0.657, 24.447], [2.848, 9.344, 20.403], [0.115, 7.793, 17.245], [3.916, 5.907, 24.073], [6.816, 2.563, 18.712], [6.5, 4.158, 22.97], [4.038, 7.623, 20.751], [10.311, 7.66, 24.5], [5.067, 4.158, 24.498], [2.622, 7.66, 24.449], [1.475, 0.7, 20.797], [9.192, 0.298, 19.866], [9.159, 9.407, 24.068], [2.656, 5.911, 22.492], [0.129, 2.409, 22.679], [5.375, 9.409, 22.68], [1.513, 4.22, 20.778], [9.161, 2.408, 24.069], [2.512, 9.574, 17.045], [0.453, 0.856, 18.894], [5.062, 0.658, 24.5], [2.963, 2.408, 20.362], [7.869, 0.66, 24.433], [10.309, 0.658, 24.497], [0.248, 7.526, 19.171], [4.03, 0.295, 16.804], [7.872, 4.16, 24.446], [6.676, 7.608, 20.857], [6.492, 0.659, 22.968], [7.903, 2.416, 22.485], [7.816, 9.436, 20.373], [0.132, 5.91, 22.684], [10.314, 4.156, 24.499], [6.79, 0.698, 20.813], [1.246, 0.659, 22.975], [9.161, 5.906, 24.071], [9.209, 4.062, 20.512], [9.595, 2.412, 18.666], [6.495, 7.659, 22.967], [4.072, 4.162, 20.735], [2.884, 5.855, 20.397], [0.486, 4.311, 16.989], [1.389, 9.372, 18.965], [2.654, 2.405, 22.493], [8.145, 5.849, 20.333], [5.376, 2.409, 22.68], [8.138, 2.328, 20.192], [6.744, 4.16, 20.825], [0.806, 8.588, 13.928], [9.259, 8.901, 14.561], [8.568, 2.851, 15.849], [9.773, 7.479, 10.158], [8.118, 7.216, 16.344], [5.345, 0.518, 14.376], [4.244, 2.666, 18.711], [6.763, 5.925, 18.828], [1.268, 6.22, 16.438], [7.884, 6.993, 11.575], [3.86, 8.839, 18.558], [2.162, 10.434, 13.704], [1.634, 2.492, 18.88], [3.959, 0.551, 20.263], [2.69, 2.643, 15.945], [5.299, 0.703, 18.552]]}, "structure_after_r2SCAN": {"cell_angstrom": [10.5, 10.5, 30.0], "elements": "O O O O O O O O Si O Si O O O Si O Si O O Si O Si O O Si Si Si O O O Si O O O Si O Si O O O Si O O O O O O O O Si Si Si Si O Si O O O O Si O O Si O Si O Si O O O Si Si Hf O O Hf Hf O O O O Hf O O O O O Hf O Hf O O O O Hf O O Hf O Hf O Hf O O O O O O Hf O O O O Hf Hf Hf O Hf O O Hf O O O Hf O Hf O O O Hf Hf O O Hf O Hf O O O Hf O Hf O Tb O Rb Tb Rb Rb O O Tb O O O O O Rb Tb", "tags": "0010101011011011001010000001111001010101011010001010001011110011101010112121222212122121111211212112121222112222121121221121221221221121111212111111111111111111", "positions_angstrom": [[5.346, 7.885, 5.819], [6.791, 5.822, 6.219], [9.1, 1.072, 10.426], [0.037, 2.566, 7.035], [2.91, 6.154, 11.381], [3.437, 4.273, 8.454], [8.872, 4.972, 12.7], [1.665, 0.792, 6.066], [2.63, 7.588, 10.717], [7.991, 9.226, 10.208], [1.586, 2.216, 6.829], [7.316, 4.764, 10.33], [1.313, 0.77, 11.35], [2.336, 8.826, 7.565], [7.759, 0.365, 9.849], [2.144, 3.616, 10.519], [7.77, 0.373, 6.667], [4.191, 5.452, 6.195], [6.196, 5.026, 12.666], [1.474, 7.513, 8.041], [5.552, 2.502, 12.175], [8.383, 5.905, 6.489], [7.542, 0.557, 8.263], [5.347, 9.317, 8.015], [9.937, 8.491, 6.279], [5.214, 8.133, 9.13], [2.143, 9.734, 6.204], [1.053, 4.633, 12.596], [2.301, 8.756, 11.786], [3.686, 8.187, 9.683], [8.527, 9.986, 13.602], [5.153, 6.782, 8.214], [8.458, 3.424, 8.354], [3.636, 4.114, 12.706], [2.932, 2.97, 9.269], [7.176, 9.263, 12.768], [5.375, 6.476, 6.617], [0.118, 9.467, 9.963], [8.534, 5.994, 8.114], [3.949, 0.417, 11.736], [9.028, 3.075, 6.856], [5.304, 3.422, 14.682], [9.826, 5.242, 10.018], [8.937, 9.77, 6.368], [0.087, 7.077, 12.141], [9.098, 7.178, 5.742], [3.725, 9.862, 5.763], [1.899, 6.135, 7.262], [6.335, 0.704, 10.529], [8.52, 4.809, 9.224], [7.161, 8.456, 11.415], [2.922, 4.879, 7.023], [5.168, 9.394, 6.386], [10.449, 7.977, 7.733], [10.344, 0.119, 11.01], [0.84, 8.941, 5.5], [5.85, 8.106, 10.584], [8.014, 0.837, 14.156], [9.761, 10.017, 12.431], [2.436, 4.625, 11.773], [6.382, 10.398, 5.953], [2.355, 1.893, 8.215], [2.448, 10.402, 12.177], [4.259, 2.22, 9.842], [5.185, 3.776, 13.169], [8.192, 1.866, 6.159], [5.003, 1.489, 11.065], [2.261, 3.598, 6.231], [1.446, 7.203, 9.618], [8.988, 4.465, 6.004], [10.353, 5.673, 12.948], [7.539, 5.344, 11.849], [3.704, 1.989, 23.908], [8.935, 7.448, 20.126], [2.415, 3.742, 24.278], [5.202, 7.131, 19.095], [1.038, 3.741, 22.809], [-0.084, 8.992, 22.512], [7.696, 5.484, 22.318], [7.691, 8.986, 22.317], [2.252, 7.859, 15.5], [3.701, 8.989, 23.909], [9.365, 5.461, 18.707], [5.169, 5.49, 22.511], [4.855, 7.239, 24.33], [4.077, 5.439, 18.628], [2.442, 8.99, 22.326], [5.274, 3.765, 19.091], [0.034, 6.145, 14.471], [0.051, 3.729, 18.805], [0.905, 0.014, 16.861], [7.66, 7.238, 24.27], [6.444, 8.764, 18.577], [1.438, 5.599, 18.634], [1.038, 7.242, 22.81], [1.307, 7.189, 20.699], [2.41, 0.24, 24.28], [2.659, 8.933, 20.262], [0.025, 7.378, 17.069], [3.706, 5.489, 23.906], [6.633, 2.17, 18.54], [6.29, 3.741, 22.804], [3.85, 7.207, 20.586], [10.101, 7.242, 24.334], [4.857, 3.74, 24.331], [2.412, 7.242, 24.282], [1.255, 0.302, 20.622], [8.989, -0.113, 19.683], [8.949, 8.989, 23.901], [2.446, 5.493, 22.325], [-0.081, 1.992, 22.512], [5.165, 8.992, 22.514], [1.314, 3.807, 20.601], [8.951, 1.991, 23.902], [2.417, 9.209, 16.941], [0.255, 0.442, 18.723], [4.852, 0.241, 24.333], [2.75, 2.009, 20.199], [7.659, 0.242, 24.266], [10.099, 0.24, 24.33], [0.075, 7.122, 19.011], [3.898, -0.055, 16.672], [7.662, 3.743, 24.279], [6.485, 7.188, 20.69], [6.282, 0.241, 22.801], [7.693, 1.998, 22.318], [7.634, 9.024, 20.212], [-0.078, 5.492, 22.517], [10.104, 3.739, 24.332], [6.58, 0.286, 20.621], [1.036, 0.241, 22.808], [8.951, 5.488, 23.904], [9.015, 3.66, 20.335], [9.404, 2.011, 18.499], [6.285, 7.241, 22.8], [3.877, 3.761, 20.58], [2.7, 5.446, 20.247], [0.315, 3.954, 16.822], [1.216, 8.968, 18.817], [2.444, 1.987, 22.327], [7.948, 5.444, 20.166], [5.166, 1.992, 22.513], [7.943, 1.925, 20.026], [6.55, 3.745, 20.654], [0.714, 8.478, 13.988], [9.148, 8.858, 14.554], [8.283, 2.822, 15.882], [9.745, 7.486, 10.166], [8.006, 6.925, 16.21], [5.308, 0.515, 14.406], [4.043, 2.26, 18.568], [6.58, 5.509, 18.654], [1.238, 5.83, 16.319], [7.836, 6.983, 11.572], [3.715, 8.466, 18.426], [2.126, 10.343, 13.722], [1.437, 2.079, 18.694], [3.742, 0.151, 20.13], [2.417, 2.199, 15.867], [5.158, 0.295, 18.472]]}, "notes_on_the_results": {"known_limit": "Where our DFT code holds a lanthanide's 4f shell in the core, it uses pslibrary's PAW files with an added f projector. That projector was set by agreement with VASP, so a repeat in VASP isn't wholly independent. "}, "run_times": ["melt and quench of 2 cells with the learned potential PET-MAD, 64 runs (160 atoms): 2,003 to 4,885 s each on 4 vCPUs (AMD EPYC, Intel Xeon).", "r²SCAN relaxation in our DFT code, 125 runs (160 atoms): 117 to 984 s each on 16 vCPUs (AMD EPYC, Intel Xeon).", "HSE06 single point in our DFT code, 4 runs (160 atoms): 508 to 634 s each on 16 vCPUs (AMD EPYC)."]}